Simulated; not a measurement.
{"formula": "BeSe", "space_group": "F-43m", "property": "point defect", "of": {"defect": "interstitial H"}, "method": {"name": "r²SCAN supercell at one k-point, searched from several starting structures in PBEsol, corrected for its size, and set against HSE06's band edges", "program": "VASP 6.6.1, with our DFT code for the band edges and the permittivity, and pydefect 0.10.1 for the correction", "known_error": "Hydrogen's levels were 0.07 eV from measured ones on average in eight semiconductors, though in wide gaps it came out deep where a shallow state is also seen; formation energies were 0.5 eV off for Schottky and Frenkel pairs, nearly all in halides, and a like calculation of neutral oxygen vacancies was 0.8 eV off."}, "notes": ["Charges from +1 to −1 were calculated, in a supercell of 54 atoms whose images lie 11.0 Å apart. There, at one mean-value k-point, away from Γ, VASP relaxed eleven defect structures with PBEsol, and then, with r²SCAN, the best at each charge that the defect held. A relaxation stops, often at its first step in the second functional, once it is predicted to gain under 4 meV more in the first or 8 meV in the second, and that gain is counted. One that runs out of steps may have up to 50 meV left. The size correction (after Kumagai and Oba) uses a static permittivity of 7.5.", "H₂ is taken as no richer than at 1000 K and 1 bar, and all else is at 0 K.", "The remaining notes are on the crystal's structure and ground state.", "The gap in r²SCAN is typically 20 to 30% too narrow, by our tests."], "caution": "Some of these results are doubtful; see the notes after them.", "structure": {"cell": {"a": 5.162}, "sites": [["Be", "4a", 0, 0, 0], ["Se", "4c", 0.25, 0.25, 0.25]], "relaxed_in": "r²SCAN", "starting_structure": "a calculated one from the Materials Project"}, "values": {"host_band_gap_eV": 3.49, "stable_charges": [1, -1], "transition_levels": [{"charges": "+1/-1", "above_valence_band_eV": 1.67, "below_conduction_band_eV": 1.82}], "formation_energy_with_fermi_level_at_valence_band_top_eV": {"+1": 1.12, "-1": 4.46}, "formation_energy_with_fermi_level_in_mid_gap_eV": 2.72, "growth_for_these_energies": {"favours_the_defect": "most", "chemical_potentials_from_elements_at_0_K_eV": {"H": -0.71}, "in_equilibrium_with": ["H₂ gas at 1000 K and 1 bar"]}}, "ground_state": {"method": "r²SCAN", "program": "our DFT code", "energy_above_hull_meV_per_atom": 0, "magnetic_order": "none"}, "notes_on_the_results": {"notes": ["Aligned by the mean electrostatic potential, HSE06's valence-band top lies 0.33 eV below r²SCAN's, and its conduction-band bottom 0.04 eV above r²SCAN's, whose gap is 3.12 eV with the supercell's settings. Unless it is said below, a deep level stays put while those edges move, so its depth changes by that edge's shift.", "The level (+1/−1) takes more than one electron at once (negative U), and there the charge 0 lies 0.21 eV higher with its hole self-trapped (and its self-interaction taken out).", "At a charge of +1, it has 1 Se at 1.53 Å and 1 Be at 1.75 Å. At a charge of −1, it has 2 Be at 1.44 Å, and 2 Be atoms have moved 0.7 Å towards it.", "The following capture's numbers are only for information, and aren't settled, since one of its two states is never stable. At a charge of 0 the defect can capture an electron from the conduction-band bottom, which frees 2.03 eV. The atoms then move, by 3.3 amu^½ Å in mass-weighted distance, and give 1.13 eV to phonons, so the emission peaks at 0.90 eV. Of that relaxation, 0.11 eV is the correction for the cell's size, mostly for the ions' polarisation beyond it. The motion and its forces are only those within the cell. By the forces that set off that motion, the phonons' mean energy is 39 meV, and so the Huang–Rhys factor is 29. That makes the band 0.49 eV wide at half its height in the cold, and 0.62 eV at 300 K. The two states' parabolas cross 0.18 eV up, which is the classical barrier to capture without light. Any error in HSE06's gap passes into these energies. This capture is at the level (0/−1), 1.46 eV above the valence-band top and 2.03 eV below the conduction-band bottom. That isn't among the levels above, since the state at a charge of 0 misses being stable by 0.21 eV where it comes nearest. In that state the hole traps itself. 35% of its orbital is on one H, with 32% in all on three Se and 7% on one Be nearby. The H's 2 bonds to Be, of 1.44 Å, lengthen by between 0.09 and 1.01 Å. The H moves 0.51 Å relative to those neighbours.", "With the Fermi level at the valence-band top, the formation energy is 3.00 eV at a charge of 0. By these runs that charge is never stable.", "Only the nearest neighbours are listed, so longer bonds may be left out. HSE06 often makes so wide a gap too narrow, by a few tenths of an eV or, in the widest, by over 2 eV, so levels may lie further from one edge or both than is given, and one just inside the true gap may be missed. The edges' error also passes into the formation energies of charged states, and of those with a shallow or localised carrier."]}, "run_times": {"this_property": ["Our DFT code, r²SCAN single point (2 atoms, 7×7×7 k-mesh): 6 s on 4 vCPUs (Intel Xeon).", "Our DFT code, HSE06 single point with band energies (2 atoms, 5×5×5 k-mesh, bands at 2 k-points): 7 s on 16 vCPUs (Intel Xeon).", "Our DFT code, r²SCAN single point with band energies (2 atoms, 8×8×8 k-mesh, bands at 4 k-points): 5 s on 4 vCPUs (Intel Xeon).", "Our DFT code, r²SCAN DFPT Γ-point phonons, permittivity and Born charges with their ground state (2 atoms, 7×7×7 k-mesh, 7×7×7 k-mesh for the density and further k-points of its own for the field's response): 4 s on 4 vCPUs (AMD EPYC).", "pydefect, finite-size charge corrections, 18 runs: 2 to 3 s each on 4 vCPUs (AMD EPYC), summing to 41 s.", "Its runs, timed or not, include those on the perfect crystal, and any on an element, but not those behind its hull of competing phases."]}}